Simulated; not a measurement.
{"material": "amorphous BNbO₄ on GaN", "family": "amorphous insulators on GaN and silicon carbide", "design": {"channel": "GaN", "host": "B", "guest": "Nb", "share": 0.5, "nitrogen": 0}, "what": "one periodic stack of amorphous BNbO₄ and GaN(0001), with two interfaces", "formula": "Ga120Nb19B19H18N120O85", "method": "Quenched from the melt with the learned potential PET-MAD, and partly relaxed in r²SCAN with the channel's inner planes held. The barriers use this stack's line-up, HSE06 edges for the channel, and dielectric-dependent PBE0 edges for the vibrating glass. The channel is two mirrored halves, whose backs are capped with hydrogen and face each other across a gap.", "check_against_measurements": {"summary": "Barriers for holes were compared with 18 photoemission values from three groups, mostly of simple oxides on GaN. A change of insulator within one group's values was 0.63 eV off, against 1.03 eV for predicting no change, but among the metal oxides alone it was hardly better than predicting no change. Barriers for electrons failed the same check (1.6 eV off, no better than no change), and oxynitrides, the interface's own dipole and the other properties are unchecked.", "properties": {"barrier for holes": {"bar": "missed, with an error in a change of 0.63 eV, where 0.5 was allowed and predicting no change gives 1.03", "least_change_taken_as_resolved": "0.65 eV"}}, "failed": {"barrier for electrons": "an error in a change of 1.63 eV, against a bar of 0.50 and 1.60 for predicting no change"}}, "known_limit": "Against 12 measured cases on GaN and SiC, ten of this method's conduction edges were within about 0.8 eV, as often high as low. MgO's was about 3 eV too low, and that of an oxide of Al and Ti 1.5 eV too high. So a change in the barrier for electrons between insulators was no better than predicting none.", "caveats": ["By our own rule, a cell is partly crystallised if its cations' strongest Bragg peak is over half a perfect crystal's. Glassy ones have 0.15 to 0.4 of it, and some lie between.", "The hybrid's gaps of these glasses can miss those of real films by about 2 eV either way. Silica's is 9.9 eV against a measured 8.9 (Afanas'ev and Stesmans, 2000), and MgO's barriers on GaN are 2.3 eV for holes and 0.1 for electrons, against a measured 1.2 and 2.8 (Supardan and colleagues, 2019)."], "quench_ps": 14.1, "partly_crystallised": false, "strongest_bragg_peak_of_the_cations": 0.18, "barriers_ev": {"electrons": 1.089, "holes": 1.772}, "r2scan_gap_at_one_k_point_ev": 2.309, "largest_force_left_ev_angstrom": 0.449, "structure_from_learned_potential": {"lattice_angstrom": [[9.567, 5.524, 0.0], [-9.567, 5.524, 0.0], [0.0, 0.0, 48.164]], "sites_fractional": [["Ga", 0.9959, 0.4951, 0.5821], ["Ga", 0.1636, 0.828, 0.5852], ["Ga", 0.9996, 0.0056, 0.584], ["Ga", 0.1687, 0.3358, 0.5803], ["Ga", 0.3346, 0.6751, 0.5823], ["Ga", 0.3291, 0.1663, 0.583], ["Ga", 0.5052, 0.5064, 0.5843], ["Ga", 0.6707, 0.8385, 0.5804], ["Ga", 0.4968, 0.9934, 0.5772], ["Ga", 0.6582, 0.328, 0.5823], ["Ga", 0.8299, 0.6655, 0.5829], ["Ga", 0.8366, 0.1696, 0.5821], ["N", 0.1608, 0.6626, 0.5691], ["N", 0.3308, 0.9978, 0.5704], ["N", 0.1655, 0.1662, 0.5683], ["N", 0.3382, 0.5074, 0.5706], ["N", 0.5033, 0.8333, 0.5669], ["N", 0.4947, 0.334, 0.5698], ["N", 0.6674, 0.6707, 0.5685], ["N", 0.8368, 0.0053, 0.5683], ["N", 0.6652, 0.1638, 0.5691], ["N", 0.8269, 0.4954, 0.5696], ["N", 0.0002, 0.8358, 0.5716], ["N", 0.0006, 0.3329, 0.568], ["Ga", 0.1656, 0.6661, 0.5289], ["Ga", 0.3314, 0.9995, 0.5287], ["Ga", 0.1659, 0.1659, 0.5285], ["Ga", 0.335, 0.5017, 0.5293], ["Ga", 0.5005, 0.8323, 0.5272], ["Ga", 0.4989, 0.3337, 0.5291], ["Ga", 0.6666, 0.6668, 0.5285], ["Ga", 0.8346, 0.0011, 0.5284], ["Ga", 0.6678, 0.1673, 0.5282], ["Ga", 0.8327, 0.4996, 0.529], ["Ga", 0.0002, 0.8341, 0.5299], ["Ga", 0.0001, 0.3334, 0.5281], ["N", 0.0, 0.5, 0.5153], ["N", 0.1667, 0.8333, 0.5153], ["N", 0.0, 0.0, 0.5153], ["N", 0.1667, 0.3333, 0.5153], ["N", 0.3333, 0.6667, 0.5153], ["N", 0.3333, 0.1667, 0.5153], ["N", 0.5, 0.5, 0.5153], ["N", 0.6667, 0.8333, 0.5153], ["N", 0.5, 0.0, 0.5153], ["N", 0.6667, 0.3333, 0.5153], ["N", 0.8333, 0.6667, 0.5153], ["N", 0.8333, 0.1667, 0.5153], ["Ga", 0.0, 0.5, 0.4747], ["Ga", 0.1667, 0.8333, 0.4747], ["Ga", 0.0, 0.0, 0.4747], ["Ga", 0.1667, 0.3333, 0.4747], ["Ga", 0.3333, 0.6667, 0.4747], ["Ga", 0.3333, 0.1667, 0.4747], ["Ga", 0.5, 0.5, 0.4747], ["Ga", 0.6667, 0.8333, 0.4747], ["Ga", 0.5, 0.0, 0.4747], ["Ga", 0.6667, 0.3333, 0.4747], ["Ga", 0.8333, 0.6667, 0.4747], ["Ga", 0.8333, 0.1667, 0.4747], ["N", 0.1667, 0.6667, 0.4614], ["N", 0.3333, 1.0, 0.4614], ["N", 0.1667, 0.1667, 0.4614], ["N", 0.3333, 0.5, 0.4614], ["N", 0.5, 0.8333, 0.4614], ["N", 0.5, 0.3333, 0.4614], ["N", 0.6667, 0.6667, 0.4614], ["N", 0.8333, 1.0, 0.4614], ["N", 0.6667, 0.1667, 0.4614], ["N", 0.8333, 0.5, 0.4614], ["N", 0.0, 0.8333, 0.4614], ["N", 1.0, 0.3333, 0.4614], ["Ga", 0.1667, 0.6667, 0.4208], ["Ga", 0.3333, 1.0, 0.4208], ["Ga", 0.1667, 0.1667, 0.4208], ["Ga", 0.3333, 0.5, 0.4208], ["Ga", 0.5, 0.8333, 0.4208], ["Ga", 0.5, 0.3333, 0.4208], ["Ga", 0.6667, 0.6667, 0.4208], ["Ga", 0.8333, 1.0, 0.4208], ["Ga", 0.6667, 0.1667, 0.4208], ["Ga", 0.8333, 0.5, 0.4208], ["Ga", 0.0, 0.8333, 0.4208], ["Ga", 1.0, 0.3333, 0.4208], ["N", 0.0, 0.5, 0.4075], ["N", 0.1667, 0.8333, 0.4075], ["N", 0.0, 0.0, 0.4075], ["N", 0.1667, 0.3333, 0.4075], ["N", 0.3333, 0.6667, 0.4075], ["N", 0.3333, 0.1667, 0.4075], ["N", 0.5, 0.5, 0.4075], ["N", 0.6667, 0.8333, 0.4075], ["N", 0.5, 0.0, 0.4075], ["N", 0.6667, 0.3333, 0.4075], ["N", 0.8333, 0.6667, 0.4075], ["N", 0.8333, 0.1667, 0.4075], ["Ga", 0.0, 0.5, 0.3669], ["Ga", 0.1667, 0.8333, 0.3669], ["Ga", 0.0, 0.0, 0.3669], ["Ga", 0.1667, 0.3333, 0.3669], ["Ga", 0.3333, 0.6667, 0.3669], ["Ga", 0.3333, 0.1667, 0.3669], ["Ga", 0.5, 0.5, 0.3669], ["Ga", 0.6667, 0.8333, 0.3669], ["Ga", 0.5, 0.0, 0.3669], ["Ga", 0.6667, 0.3333, 0.3669], ["Ga", 0.8333, 0.6667, 0.3669], ["Ga", 0.8333, 0.1667, 0.3669], ["N", 0.1667, 0.6667, 0.3536], ["N", 0.3333, 1.0, 0.3536], ["N", 0.1667, 0.1667, 0.3536], ["N", 0.3333, 0.5, 0.3536], ["N", 0.5, 0.8333, 0.3536], ["N", 0.5, 0.3333, 0.3536], ["N", 0.6667, 0.6667, 0.3536], ["N", 0.8333, 1.0, 0.3536], ["N", 0.6667, 0.1667, 0.3536], ["N", 0.8333, 0.5, 0.3536], ["N", 0.0, 0.8333, 0.3536], ["N", 1.0, 0.3333, 0.3536], ["H", 0.3333, 1.0, 0.3324], ["H", 0.1667, 0.1667, 0.3324], ["H", 0.3333, 0.5, 0.3324], ["H", 0.5, 0.8333, 0.3324], ["H", 0.6667, 0.6667, 0.3324], ["H", 0.6667, 0.1667, 0.3324], ["H", 0.8333, 0.5, 0.3324], ["H", 0.0, 0.8333, 0.3324], ["H", 1.0, 0.3333, 0.3324], ["Ga", 0.9993, 0.5027, 0.9987], ["Ga", 0.1663, 0.8337, 0.0007], ["Ga", 0.9968, 0.9986, 0.0011], ["Ga", 0.1655, 0.331, 0.9987], ["Ga", 0.3347, 0.6666, 0.0], ["Ga", 0.332, 0.1641, 0.9998], ["Ga", 0.5002, 0.4993, 0.0018], ["Ga", 0.6695, 0.8333, 0.0019], ["Ga", 0.5004, 0.9986, 0.0022], ["Ga", 0.6662, 0.331, 0.0013], ["Ga", 0.833, 0.6671, 0.0028], ["Ga", 0.8332, 0.1654, 0.9981], ["N", 0.1665, 0.6658, 0.0132], ["N", 0.3327, 0.0003, 0.014], ["N", 0.1654, 0.1654, 0.013], ["N", 0.3313, 0.498, 0.0125], ["N", 0.5013, 0.8311, 0.014], ["N", 0.4978, 0.3298, 0.0137], ["N", 0.6654, 0.6656, 0.015], ["N", 0.8336, 0.0039, 0.0145], ["N", 0.6688, 0.1661, 0.013], ["N", 0.8333, 0.4983, 0.0141], ["N", 0.0008, 0.8338, 0.0137], ["N", 0.9997, 0.3344, 0.0112], ["Ga", 0.1665, 0.6662, 0.0536], ["Ga", 0.333, 0.0004, 0.0542], ["Ga", 0.1668, 0.1668, 0.0536], ["Ga", 0.3326, 0.4997, 0.0536], ["Ga", 0.5001, 0.8326, 0.0542], ["Ga", 0.4995, 0.3324, 0.0541], ["Ga", 0.6664, 0.6667, 0.0548], ["Ga", 0.8335, 0.0013, 0.0543], ["Ga", 0.6678, 0.1667, 0.0538], ["Ga", 0.8339, 0.4995, 0.0542], ["Ga", 0.0006, 0.8339, 0.0543], ["Ga", 0.9999, 0.3334, 0.0528], ["N", 0.0, 0.5, 0.0672], ["N", 0.1667, 0.8333, 0.0672], ["N", 0.0, 0.0, 0.0672], ["N", 0.1667, 0.3333, 0.0672], ["N", 0.3333, 0.6667, 0.0672], ["N", 0.3333, 0.1667, 0.0672], ["N", 0.5, 0.5, 0.0672], ["N", 0.6667, 0.8333, 0.0672], ["N", 0.5, 0.0, 0.0672], ["N", 0.6667, 0.3333, 0.0672], ["N", 0.8333, 0.6667, 0.0672], ["N", 0.8333, 0.1667, 0.0672], ["Ga", 0.0, 0.5, 0.1078], ["Ga", 0.1667, 0.8333, 0.1078], ["Ga", 0.0, 0.0, 0.1078], ["Ga", 0.1667, 0.3333, 0.1078], ["Ga", 0.3333, 0.6667, 0.1078], ["Ga", 0.3333, 0.1667, 0.1078], ["Ga", 0.5, 0.5, 0.1078], ["Ga", 0.6667, 0.8333, 0.1078], ["Ga", 0.5, 0.0, 0.1078], ["Ga", 0.6667, 0.3333, 0.1078], ["Ga", 0.8333, 0.6667, 0.1078], ["Ga", 0.8333, 0.1667, 0.1078], ["N", 0.1667, 0.6667, 0.1211], ["N", 0.3333, 1.0, 0.1211], ["N", 0.1667, 0.1667, 0.1211], ["N", 0.3333, 0.5, 0.1211], ["N", 0.5, 0.8333, 0.1211], ["N", 0.5, 0.3333, 0.1211], ["N", 0.6667, 0.6667, 0.1211], ["N", 0.8333, 1.0, 0.1211], ["N", 0.6667, 0.1667, 0.1211], ["N", 0.8333, 0.5, 0.1211], ["N", 0.0, 0.8333, 0.1211], ["N", 1.0, 0.3333, 0.1211], ["Ga", 0.1667, 0.6667, 0.1618], ["Ga", 0.3333, 1.0, 0.1618], ["Ga", 0.1667, 0.1667, 0.1618], ["Ga", 0.3333, 0.5, 0.1618], ["Ga", 0.5, 0.8333, 0.1618], ["Ga", 0.5, 0.3333, 0.1618], ["Ga", 0.6667, 0.6667, 0.1618], ["Ga", 0.8333, 1.0, 0.1618], ["Ga", 0.6667, 0.1667, 0.1618], ["Ga", 0.8333, 0.5, 0.1618], ["Ga", 0.0, 0.8333, 0.1618], ["Ga", 1.0, 0.3333, 0.1618], ["N", 0.0, 0.5, 0.1751], ["N", 0.1667, 0.8333, 0.1751], ["N", 0.0, 0.0, 0.1751], ["N", 0.1667, 0.3333, 0.1751], ["N", 0.3333, 0.6667, 0.1751], ["N", 0.3333, 0.1667, 0.1751], ["N", 0.5, 0.5, 0.1751], ["N", 0.6667, 0.8333, 0.1751], ["N", 0.5, 0.0, 0.1751], ["N", 0.6667, 0.3333, 0.1751], ["N", 0.8333, 0.6667, 0.1751], ["N", 0.8333, 0.1667, 0.1751], ["Ga", 0.0, 0.5, 0.2157], ["Ga", 0.1667, 0.8333, 0.2157], ["Ga", 0.0, 0.0, 0.2157], ["Ga", 0.1667, 0.3333, 0.2157], ["Ga", 0.3333, 0.6667, 0.2157], ["Ga", 0.3333, 0.1667, 0.2157], ["Ga", 0.5, 0.5, 0.2157], ["Ga", 0.6667, 0.8333, 0.2157], ["Ga", 0.5, 0.0, 0.2157], ["Ga", 0.6667, 0.3333, 0.2157], ["Ga", 0.8333, 0.6667, 0.2157], ["Ga", 0.8333, 0.1667, 0.2157], ["N", 0.1667, 0.6667, 0.229], ["N", 0.3333, 1.0, 0.229], ["N", 0.1667, 0.1667, 0.229], ["N", 0.3333, 0.5, 0.229], ["N", 0.5, 0.8333, 0.229], ["N", 0.5, 0.3333, 0.229], ["N", 0.6667, 0.6667, 0.229], ["N", 0.8333, 1.0, 0.229], ["N", 0.6667, 0.1667, 0.229], ["N", 0.8333, 0.5, 0.229], ["N", 0.0, 0.8333, 0.229], ["N", 1.0, 0.3333, 0.229], ["H", 0.3333, 1.0, 0.2502], ["H", 0.1667, 0.1667, 0.2502], ["H", 0.3333, 0.5, 0.2502], ["H", 0.5, 0.8333, 0.2502], ["H", 0.6667, 0.6667, 0.2502], ["H", 0.6667, 0.1667, 0.2502], ["H", 0.8333, 0.5, 0.2502], ["H", 0.0, 0.8333, 0.2502], ["H", 1.0, 0.3333, 0.2502], ["O", 0.6802, 0.8879, 0.6171], ["O", 0.9452, 0.972, 0.8014], ["B", 0.7739, 0.8966, 0.9052], ["B", 0.1461, 0.5503, 0.9011], ["O", 0.7089, 0.8492, 0.9648], ["O", 0.8041, 0.6329, 0.7076], ["O", 0.1756, 0.0359, 0.8338], ["O", 0.0015, 0.7148, 0.8001], ["O", 0.3157, 0.5901, 0.7018], ["B", 0.5012, 0.4673, 0.8975], ["O", 0.7399, 0.842, 0.8279], ["O", 0.4456, 0.7257, 0.8467], ["O", 0.5281, 0.4991, 0.964], ["O", 0.3914, 0.3802, 0.9145], ["O", 0.8882, 0.3902, 0.8223], ["Nb", 0.6788, 0.5017, 0.9473], ["O", 0.3324, 0.1192, 0.8846], ["O", 0.7736, 0.6742, 0.7648], ["Nb", 0.334, 0.8371, 0.9456], ["O", 0.889, 0.5578, 0.9202], ["B", 0.829, 0.136, 0.9329], ["O", 0.9737, 0.0382, 0.6216], ["B", 0.6208, 0.0785, 0.7969], ["O", 0.6367, 0.5131, 0.9078], ["O", 0.8323, 0.2057, 0.9097], ["O", 0.7988, 0.6443, 0.62], ["Nb", 0.1441, 0.5313, 0.682], ["O", 0.994, 0.0666, 0.86], ["O", 0.2759, 0.8075, 0.8124], ["O", 0.1617, 0.7969, 0.6226], ["O", 0.2703, 0.8506, 0.8637], ["O", 0.7423, 0.2017, 0.7938], ["O", 0.22, 0.2956, 0.8456], ["Nb", 0.58, 0.1868, 0.6536], ["O", 0.8362, 0.1983, 0.621], ["Nb", 0.2203, 0.6713, 0.8438], ["O", 0.5986, 0.3082, 0.6812], ["Nb", 0.1314, 0.032, 0.873], ["Nb", 0.2869, 0.2692, 0.757], ["O", 0.625, 0.0415, 0.6601], ["B", 0.9196, 0.3222, 0.8947], ["O", 0.3442, 0.6891, 0.9618], ["Nb", 0.9513, 0.687, 0.7662], ["O", 0.1704, 0.3276, 0.6181], ["O", 0.1338, 0.6371, 0.9208], ["O", 0.6666, 0.3444, 0.9626], ["B", 0.2486, 0.7502, 0.6312], ["O", 0.0786, 0.8526, 0.7459], ["B", 0.8726, 0.3327, 0.6312], ["O", 0.3605, 0.7696, 0.6151], ["O", 0.8116, 0.397, 0.7168], ["O", 0.6841, 0.7685, 0.7319], ["B", 0.854, 0.2619, 0.8116], ["O", 0.5913, 0.0311, 0.866], ["O", 0.8057, 0.7961, 0.9112], ["B", 0.9279, 0.4366, 0.8485], ["B", 0.0029, 0.5704, 0.9357], ["B", 0.8044, 0.8855, 0.8027], ["O", 0.1814, 0.0969, 0.7355], ["B", 0.1639, 0.9901, 0.7521], ["O", 0.8196, 0.9999, 0.9273], ["Nb", 0.0696, 0.1436, 0.8213], ["O", 0.7038, 0.8952, 0.8832], ["O", 0.7998, 0.3332, 0.6547], ["O", 0.0519, 0.4095, 0.9043], ["O", 0.2442, 0.6013, 0.8812], ["O", 0.1222, 0.1173, 0.9102], ["B", 0.9394, 0.456, 0.7304], ["Nb", 0.8628, 0.679, 0.8917], ["Nb", 0.7945, 0.4793, 0.6838], ["O", 0.4916, 0.5321, 0.7039], ["O", 0.4352, 0.0946, 0.8358], ["Nb", 0.6175, 0.8869, 0.8475], ["O", 0.295, 0.4144, 0.7335], ["O", 0.923, 0.1116, 0.6675], ["O", 0.2151, 0.1492, 0.6651], ["O", 0.5444, 0.5218, 0.6217], ["O", 0.9817, 0.5678, 0.6773], ["Nb", 0.755, 0.9874, 0.6492], ["O", 0.0259, 0.5763, 0.8526], ["O", 0.4982, 0.0511, 0.7841], ["O", 0.1801, 0.2447, 0.7904], ["O", 0.2287, 0.6782, 0.6558], ["O", 0.4831, 0.5096, 0.8729], ["O", 0.9655, 0.9927, 0.9634], ["O", 0.7265, 0.8508, 0.7785], ["O", 0.2359, 0.0314, 0.7771], ["Nb", 0.3634, 0.4829, 0.8407], ["O", 0.4067, 0.9242, 0.911], ["Nb", 0.6715, 0.6806, 0.697], ["O", 0.6146, 0.9788, 0.8144], ["B", 0.7264, 0.7641, 0.7586], ["O", 0.5943, 0.2567, 0.618], ["O", 0.8706, 0.3452, 0.8704], ["Nb", 0.335, 0.9952, 0.8062], ["O", 0.0491, 0.4589, 0.7178], ["O", 0.0393, 0.8432, 0.8839], ["O", 0.3813, 0.0769, 0.6543], ["O", 0.4546, 0.3086, 0.7629], ["O", 0.2234, 0.5308, 0.8243], ["B", 0.8341, 0.9386, 0.9545], ["B", 0.674, 0.5793, 0.6332], ["O", 0.8189, 0.6542, 0.9647], ["Nb", 0.4181, 0.0119, 0.8758], ["O", 0.8311, 0.168, 0.9595], ["B", 0.3649, 0.5115, 0.7136], ["O", 0.9632, 0.4532, 0.6191], ["O", 0.4565, 0.485, 0.8123], ["O", 0.6872, 0.57, 0.6625], ["O", 0.1136, 0.37, 0.6665], ["O", 0.4785, 0.9797, 0.9646], ["O", 0.7911, 0.6132, 0.8603], ["O", 0.173, 0.3163, 0.9602], ["O", 0.266, 0.1366, 0.6192], ["O", 0.9536, 0.5224, 0.7551], ["B", 0.2897, 0.1185, 0.6461], ["O", 0.1839, 0.8396, 0.9623], ["Nb", 0.2466, 0.2394, 0.9362], ["Nb", 0.0934, 0.1946, 0.6454], ["O", 0.3163, 0.1622, 0.9611], ["O", 0.9337, 0.2037, 0.8185], ["O", 0.7048, 0.8318, 0.6731], ["O", 0.9914, 0.52, 0.961]]}, "structure_after_r2scan": {"lattice_angstrom": [[9.567, 5.524, 0.0], [-9.567, 5.524, 0.0], [0.0, 0.0, 48.164]], "sites_fractional": [["Ga", 0.9954, 0.4943, 0.5819], ["Ga", 0.1669, 0.8282, 0.5849], ["Ga", 0.9987, 0.0058, 0.5857], ["Ga", 0.1691, 0.3348, 0.5804], ["Ga", 0.33, 0.6671, 0.5825], ["Ga", 0.3289, 0.164, 0.5829], ["Ga", 0.507, 0.5039, 0.5849], ["Ga", 0.6688, 0.8363, 0.5807], ["Ga", 0.5012, 0.0004, 0.5762], ["Ga", 0.6583, 0.3259, 0.5831], ["Ga", 0.8307, 0.6655, 0.5834], ["Ga", 0.8386, 0.1698, 0.5816], ["N", 0.1606, 0.6618, 0.5688], ["N", 0.3321, 0.9979, 0.5697], ["N", 0.1639, 0.1641, 0.5688], ["N", 0.3398, 0.504, 0.5704], ["N", 0.4991, 0.8326, 0.5683], ["N", 0.4954, 0.3316, 0.57], ["N", 0.6674, 0.6695, 0.5688], ["N", 0.8364, 0.0035, 0.5687], ["N", 0.6695, 0.1665, 0.5683], ["N", 0.8263, 0.495, 0.5699], ["N", 0.0016, 0.8367, 0.5723], ["N", 0.0023, 0.3333, 0.5677], ["Ga", 0.1654, 0.6659, 0.5288], ["Ga", 0.3312, 0.9996, 0.5285], ["Ga", 0.1652, 0.1654, 0.5288], ["Ga", 0.3353, 0.5009, 0.5293], ["Ga", 0.4999, 0.8319, 0.5278], ["Ga", 0.4991, 0.3335, 0.5293], ["Ga", 0.6666, 0.6663, 0.5288], ["Ga", 0.835, 0.001, 0.5286], ["Ga", 0.6687, 0.1683, 0.5277], ["Ga", 0.8323, 0.4996, 0.5292], ["Ga", 0.0002, 0.8345, 0.5303], ["Ga", 0.0006, 0.3337, 0.528], ["N", 0.0, 0.5, 0.5153], ["N", 0.1667, 0.8333, 0.5153], ["N", 0.0, 0.0, 0.5153], ["N", 0.1667, 0.3333, 0.5153], ["N", 0.3333, 0.6667, 0.5153], ["N", 0.3333, 0.1667, 0.5153], ["N", 0.5, 0.5, 0.5153], ["N", 0.6667, 0.8333, 0.5153], ["N", 0.5, 0.0, 0.5153], ["N", 0.6667, 0.3333, 0.5153], ["N", 0.8333, 0.6667, 0.5153], ["N", 0.8333, 0.1667, 0.5153], ["Ga", 0.0, 0.5, 0.4747], ["Ga", 0.1667, 0.8333, 0.4747], ["Ga", 0.0, 0.0, 0.4747], ["Ga", 0.1667, 0.3333, 0.4747], ["Ga", 0.3333, 0.6667, 0.4747], ["Ga", 0.3333, 0.1667, 0.4747], ["Ga", 0.5, 0.5, 0.4747], ["Ga", 0.6667, 0.8333, 0.4747], ["Ga", 0.5, 0.0, 0.4747], ["Ga", 0.6667, 0.3333, 0.4747], ["Ga", 0.8333, 0.6667, 0.4747], ["Ga", 0.8333, 0.1667, 0.4747], ["N", 0.1667, 0.6667, 0.4614], ["N", 0.3333, 1.0, 0.4614], ["N", 0.1667, 0.1667, 0.4614], ["N", 0.3333, 0.5, 0.4614], ["N", 0.5, 0.8333, 0.4614], ["N", 0.5, 0.3333, 0.4614], ["N", 0.6667, 0.6667, 0.4614], ["N", 0.8333, 1.0, 0.4614], ["N", 0.6667, 0.1667, 0.4614], ["N", 0.8333, 0.5, 0.4614], ["N", 0.0, 0.8333, 0.4614], ["N", 1.0, 0.3333, 0.4614], ["Ga", 0.1667, 0.6667, 0.4208], ["Ga", 0.3333, 1.0, 0.4208], ["Ga", 0.1667, 0.1667, 0.4208], ["Ga", 0.3333, 0.5, 0.4208], ["Ga", 0.5, 0.8333, 0.4208], ["Ga", 0.5, 0.3333, 0.4208], ["Ga", 0.6667, 0.6667, 0.4208], ["Ga", 0.8333, 1.0, 0.4208], ["Ga", 0.6667, 0.1667, 0.4208], ["Ga", 0.8333, 0.5, 0.4208], ["Ga", 0.0, 0.8333, 0.4208], ["Ga", 1.0, 0.3333, 0.4208], ["N", 0.0, 0.5, 0.4075], ["N", 0.1667, 0.8333, 0.4075], ["N", 0.0, 0.0, 0.4075], ["N", 0.1667, 0.3333, 0.4075], ["N", 0.3333, 0.6667, 0.4075], ["N", 0.3333, 0.1667, 0.4075], ["N", 0.5, 0.5, 0.4075], ["N", 0.6667, 0.8333, 0.4075], ["N", 0.5, 0.0, 0.4075], ["N", 0.6667, 0.3333, 0.4075], ["N", 0.8333, 0.6667, 0.4075], ["N", 0.8333, 0.1667, 0.4075], ["Ga", 0.0, 0.5, 0.3669], ["Ga", 0.1667, 0.8333, 0.3669], ["Ga", 0.0, 0.0, 0.3669], ["Ga", 0.1667, 0.3333, 0.3669], ["Ga", 0.3333, 0.6667, 0.3669], ["Ga", 0.3333, 0.1667, 0.3669], ["Ga", 0.5, 0.5, 0.3669], ["Ga", 0.6667, 0.8333, 0.3669], ["Ga", 0.5, 0.0, 0.3669], ["Ga", 0.6667, 0.3333, 0.3669], ["Ga", 0.8333, 0.6667, 0.3669], ["Ga", 0.8333, 0.1667, 0.3669], ["N", 0.1667, 0.6667, 0.3536], ["N", 0.3333, 1.0, 0.3536], ["N", 0.1667, 0.1667, 0.3536], ["N", 0.3333, 0.5, 0.3536], ["N", 0.5, 0.8333, 0.3536], ["N", 0.5, 0.3333, 0.3536], ["N", 0.6667, 0.6667, 0.3536], ["N", 0.8333, 1.0, 0.3536], ["N", 0.6667, 0.1667, 0.3536], ["N", 0.8333, 0.5, 0.3536], ["N", 0.0, 0.8333, 0.3536], ["N", 1.0, 0.3333, 0.3536], ["H", 0.3333, 1.0, 0.3324], ["H", 0.1667, 0.1667, 0.3324], ["H", 0.3333, 0.5, 0.3324], ["H", 0.5, 0.8333, 0.3324], ["H", 0.6667, 0.6667, 0.3324], ["H", 0.6667, 0.1667, 0.3324], ["H", 0.8333, 0.5, 0.3324], ["H", 0.0, 0.8333, 0.3324], ["H", 1.0, 0.3333, 0.3324], ["Ga", 0.9997, 0.5046, 0.9977], ["Ga", 0.1661, 0.8339, 0.0004], ["Ga", 0.9973, 0.9986, 0.0013], ["Ga", 0.1669, 0.3319, 0.9982], ["Ga", 0.3339, 0.6659, 0.0002], ["Ga", 0.3325, 0.1651, 0.9996], ["Ga", 0.5025, 0.5011, 0.0005], ["Ga", 0.6702, 0.8342, 0.0017], ["Ga", 0.4995, 0.9984, 0.0007], ["Ga", 0.6671, 0.3334, 0.0003], ["Ga", 0.8332, 0.6676, 0.0029], ["Ga", 0.8336, 0.1665, 0.9987], ["N", 0.1664, 0.6662, 0.0131], ["N", 0.3333, 0.001, 0.0136], ["N", 0.1661, 0.1664, 0.0128], ["N", 0.333, 0.4981, 0.0123], ["N", 0.5014, 0.832, 0.0136], ["N", 0.4988, 0.3313, 0.0132], ["N", 0.6656, 0.6663, 0.0149], ["N", 0.8343, 0.0047, 0.0147], ["N", 0.6673, 0.1666, 0.0124], ["N", 0.8341, 0.499, 0.0138], ["N", 0.0014, 0.8342, 0.0139], ["N", 0.0014, 0.3365, 0.0109], ["Ga", 0.1661, 0.6662, 0.0535], ["Ga", 0.3332, 0.0004, 0.0539], ["Ga", 0.1669, 0.1671, 0.0535], ["Ga", 0.3331, 0.4996, 0.0534], ["Ga", 0.5001, 0.833, 0.0539], ["Ga", 0.4998, 0.3329, 0.0537], ["Ga", 0.6662, 0.6666, 0.0546], ["Ga", 0.8335, 0.0012, 0.0543], ["Ga", 0.6671, 0.1666, 0.0534], ["Ga", 0.834, 0.4994, 0.0539], ["Ga", 0.0007, 0.8338, 0.0543], ["Ga", 0.0003, 0.3341, 0.0526], ["N", 0.0, 0.5, 0.0672], ["N", 0.1667, 0.8333, 0.0672], ["N", 0.0, 0.0, 0.0672], ["N", 0.1667, 0.3333, 0.0672], ["N", 0.3333, 0.6667, 0.0672], ["N", 0.3333, 0.1667, 0.0672], ["N", 0.5, 0.5, 0.0672], ["N", 0.6667, 0.8333, 0.0672], ["N", 0.5, 0.0, 0.0672], ["N", 0.6667, 0.3333, 0.0672], ["N", 0.8333, 0.6667, 0.0672], ["N", 0.8333, 0.1667, 0.0672], ["Ga", 0.0, 0.5, 0.1078], ["Ga", 0.1667, 0.8333, 0.1078], ["Ga", 0.0, 0.0, 0.1078], ["Ga", 0.1667, 0.3333, 0.1078], ["Ga", 0.3333, 0.6667, 0.1078], ["Ga", 0.3333, 0.1667, 0.1078], ["Ga", 0.5, 0.5, 0.1078], ["Ga", 0.6667, 0.8333, 0.1078], ["Ga", 0.5, 0.0, 0.1078], ["Ga", 0.6667, 0.3333, 0.1078], ["Ga", 0.8333, 0.6667, 0.1078], ["Ga", 0.8333, 0.1667, 0.1078], ["N", 0.1667, 0.6667, 0.1211], ["N", 0.3333, 1.0, 0.1211], ["N", 0.1667, 0.1667, 0.1211], ["N", 0.3333, 0.5, 0.1211], ["N", 0.5, 0.8333, 0.1211], ["N", 0.5, 0.3333, 0.1211], ["N", 0.6667, 0.6667, 0.1211], ["N", 0.8333, 1.0, 0.1211], ["N", 0.6667, 0.1667, 0.1211], ["N", 0.8333, 0.5, 0.1211], ["N", 0.0, 0.8333, 0.1211], ["N", 1.0, 0.3333, 0.1211], ["Ga", 0.1667, 0.6667, 0.1618], ["Ga", 0.3333, 1.0, 0.1618], ["Ga", 0.1667, 0.1667, 0.1618], ["Ga", 0.3333, 0.5, 0.1618], ["Ga", 0.5, 0.8333, 0.1618], ["Ga", 0.5, 0.3333, 0.1618], ["Ga", 0.6667, 0.6667, 0.1618], ["Ga", 0.8333, 1.0, 0.1618], ["Ga", 0.6667, 0.1667, 0.1618], ["Ga", 0.8333, 0.5, 0.1618], ["Ga", 0.0, 0.8333, 0.1618], ["Ga", 1.0, 0.3333, 0.1618], ["N", 0.0, 0.5, 0.1751], ["N", 0.1667, 0.8333, 0.1751], ["N", 0.0, 0.0, 0.1751], ["N", 0.1667, 0.3333, 0.1751], ["N", 0.3333, 0.6667, 0.1751], ["N", 0.3333, 0.1667, 0.1751], ["N", 0.5, 0.5, 0.1751], ["N", 0.6667, 0.8333, 0.1751], ["N", 0.5, 0.0, 0.1751], ["N", 0.6667, 0.3333, 0.1751], ["N", 0.8333, 0.6667, 0.1751], ["N", 0.8333, 0.1667, 0.1751], ["Ga", 0.0, 0.5, 0.2157], ["Ga", 0.1667, 0.8333, 0.2157], ["Ga", 0.0, 0.0, 0.2157], ["Ga", 0.1667, 0.3333, 0.2157], ["Ga", 0.3333, 0.6667, 0.2157], ["Ga", 0.3333, 0.1667, 0.2157], ["Ga", 0.5, 0.5, 0.2157], ["Ga", 0.6667, 0.8333, 0.2157], ["Ga", 0.5, 0.0, 0.2157], ["Ga", 0.6667, 0.3333, 0.2157], ["Ga", 0.8333, 0.6667, 0.2157], ["Ga", 0.8333, 0.1667, 0.2157], ["N", 0.1667, 0.6667, 0.229], ["N", 0.3333, 1.0, 0.229], ["N", 0.1667, 0.1667, 0.229], ["N", 0.3333, 0.5, 0.229], ["N", 0.5, 0.8333, 0.229], ["N", 0.5, 0.3333, 0.229], ["N", 0.6667, 0.6667, 0.229], ["N", 0.8333, 1.0, 0.229], ["N", 0.6667, 0.1667, 0.229], ["N", 0.8333, 0.5, 0.229], ["N", 0.0, 0.8333, 0.229], ["N", 1.0, 0.3333, 0.229], ["H", 0.3333, 1.0, 0.2502], ["H", 0.1667, 0.1667, 0.2502], ["H", 0.3333, 0.5, 0.2502], ["H", 0.5, 0.8333, 0.2502], ["H", 0.6667, 0.6667, 0.2502], ["H", 0.6667, 0.1667, 0.2502], ["H", 0.8333, 0.5, 0.2502], ["H", 0.0, 0.8333, 0.2502], ["H", 1.0, 0.3333, 0.2502], ["O", 0.6804, 0.8764, 0.6176], ["O", 0.992, 0.0197, 0.7998], ["B", 0.805, 0.9147, 0.9045], ["B", 0.1198, 0.5531, 0.8962], ["O", 0.7092, 0.8508, 0.9647], ["O", 0.8164, 0.6218, 0.7085], ["O", 0.2249, 0.1002, 0.8321], ["O", 0.0158, 0.6882, 0.8102], ["O", 0.3392, 0.5979, 0.7002], ["B", 0.5031, 0.4753, 0.8967], ["O", 0.7759, 0.8984, 0.8236], ["O", 0.4996, 0.7701, 0.8495], ["O", 0.5325, 0.5039, 0.9627], ["O", 0.3998, 0.3761, 0.9137], ["O", 0.9426, 0.4345, 0.8305], ["Nb", 0.6882, 0.5121, 0.9456], ["O", 0.3317, 0.1022, 0.888], ["O", 0.8116, 0.7094, 0.7693], ["Nb", 0.3236, 0.8234, 0.9454], ["O", 0.8794, 0.5645, 0.9206], ["B", 0.8277, 0.1354, 0.934], ["O", 0.9687, 0.0384, 0.624], ["B", 0.6521, 0.1447, 0.8021], ["O", 0.6409, 0.5236, 0.9054], ["O", 0.8221, 0.2019, 0.9111], ["O", 0.8061, 0.6486, 0.6206], ["Nb", 0.1627, 0.5504, 0.6833], ["O", 0.0375, 0.1239, 0.8569], ["O", 0.2747, 0.8589, 0.8092], ["O", 0.1895, 0.8085, 0.6217], ["O", 0.2535, 0.8466, 0.8603], ["O", 0.7721, 0.273, 0.7997], ["O", 0.2372, 0.3677, 0.8385], ["Nb", 0.5841, 0.1734, 0.6542], ["O", 0.8415, 0.1962, 0.6202], ["Nb", 0.1597, 0.6873, 0.8374], ["O", 0.6092, 0.289, 0.6841], ["Nb", 0.1422, 0.0537, 0.8712], ["Nb", 0.2996, 0.2629, 0.7506], ["O", 0.6329, 0.0314, 0.6584], ["B", 0.8957, 0.3205, 0.8961], ["O", 0.3338, 0.6772, 0.9619], ["Nb", 0.9716, 0.6961, 0.7741], ["O", 0.1663, 0.3236, 0.618], ["O", 0.1221, 0.6388, 0.9182], ["O", 0.6718, 0.3544, 0.9618], ["B", 0.2523, 0.7406, 0.633], ["O", 0.1042, 0.8511, 0.7543], ["B", 0.8731, 0.3282, 0.6306], ["O", 0.3314, 0.6967, 0.6192], ["O", 0.8382, 0.3987, 0.7187], ["O", 0.722, 0.781, 0.7314], ["B", 0.8937, 0.3146, 0.8139], ["O", 0.5977, 0.0354, 0.8733], ["O", 0.8207, 0.8047, 0.9109], ["B", 0.9053, 0.454, 0.8564], ["B", 0.9953, 0.5752, 0.9346], ["B", 0.8515, 0.9415, 0.7998], ["O", 0.1905, 0.0765, 0.7312], ["B", 0.1847, 0.9959, 0.7526], ["O", 0.8264, 0.0042, 0.9282], ["Nb", 0.1162, 0.2059, 0.8179], ["O", 0.7731, 0.9426, 0.8799], ["O", 0.7988, 0.324, 0.6541], ["O", 0.0322, 0.411, 0.9022], ["O", 0.1936, 0.595, 0.8727], ["O", 0.1266, 0.1227, 0.9089], ["B", 0.9619, 0.4819, 0.7322], ["Nb", 0.8557, 0.6826, 0.8854], ["Nb", 0.798, 0.4628, 0.6851], ["O", 0.5144, 0.5406, 0.7054], ["O", 0.4549, 0.1011, 0.8413], ["Nb", 0.6619, 0.9343, 0.8483], ["O", 0.2886, 0.3889, 0.7241], ["O", 0.9276, 0.1252, 0.6689], ["O", 0.2218, 0.1576, 0.6645], ["O", 0.5525, 0.5102, 0.622], ["O", 0.9812, 0.5495, 0.6756], ["Nb", 0.7722, 0.9834, 0.6483], ["O", 0.9621, 0.5922, 0.864], ["O", 0.5315, 0.1177, 0.7888], ["O", 0.2229, 0.2832, 0.785], ["O", 0.2391, 0.7131, 0.6615], ["O", 0.4704, 0.5212, 0.874], ["O", 0.967, 0.9896, 0.9637], ["O", 0.7802, 0.9038, 0.7743], ["O", 0.2651, 0.0705, 0.7749], ["Nb", 0.3925, 0.5571, 0.8405], ["O", 0.3831, 0.8807, 0.909], ["Nb", 0.6947, 0.6816, 0.6976], ["O", 0.6523, 0.0456, 0.8189], ["B", 0.7687, 0.7997, 0.7583], ["O", 0.5951, 0.2411, 0.618], ["O", 0.8305, 0.3448, 0.8742], ["Nb", 0.3574, 0.046, 0.8085], ["O", 0.087, 0.5178, 0.7211], ["O", 0.0214, 0.8631, 0.8746], ["O", 0.3858, 0.0808, 0.6551], ["O", 0.4745, 0.3269, 0.7537], ["O", 0.257, 0.6168, 0.8215], ["B", 0.8358, 0.938, 0.9547], ["B", 0.6822, 0.5729, 0.6339], ["O", 0.8196, 0.6609, 0.9651], ["Nb", 0.4142, 0.9965, 0.8768], ["O", 0.8306, 0.1682, 0.9604], ["B", 0.3775, 0.5077, 0.7104], ["O", 0.9609, 0.4508, 0.6187], ["O", 0.4889, 0.5534, 0.8135], ["O", 0.6961, 0.5585, 0.663], ["O", 0.1273, 0.3848, 0.6678], ["O", 0.4718, 0.9705, 0.9632], ["O", 0.7514, 0.6491, 0.8575], ["O", 0.1803, 0.3188, 0.9595], ["O", 0.2664, 0.1271, 0.6187], ["O", 0.9573, 0.5372, 0.758], ["B", 0.2932, 0.1192, 0.6458], ["O", 0.1788, 0.8358, 0.9621], ["Nb", 0.2533, 0.2419, 0.9357], ["Nb", 0.097, 0.2072, 0.6479], ["O", 0.3188, 0.163, 0.9608], ["O", 0.9713, 0.2523, 0.8122], ["O", 0.7373, 0.8334, 0.6723], ["O", 0.9934, 0.5275, 0.9601]]}, "definitions": "The barrier for holes is the channel's valence edge less the insulator's, and that for electrons is the insulator's conduction edge less the channel's. By our own rule, the glass's valence edge passes over one filled level for every 20 anions, which in oxides usually puts it 0.2 to 0.7 eV under the highest, and with nitrogen can put it further. Its conduction edge passes over up to as many empty levels that are spread over fewer than ten atoms.", "run_times": ["r²SCAN and HSE06 on the channel's crystal (4 atoms): 11 s on 16 vCPUs (Intel Xeon).", "melt, quench and vibrations of the glass with PET-MAD, 6 runs (108 atoms): 1,906 to 2,306 s each on 4 vCPUs (AMD EPYC).", "r²SCAN relaxation of the glass in the DFT code, 6 runs (108 atoms): 277 to 721 s each on 16 vCPUs (AMD EPYC, Intel Xeon).", "levels of the glass in the DFT code, once with HSE06 and twice with dielectric-dependent PBE0, 6 runs (108 atoms): 418 to 646 s each on 16 vCPUs (AMD EPYC, Intel Xeon).", "melt and quench of the insulator on the channel with PET-MAD, 10 runs (291 atoms): 758 to 3,425 s each on 16 vCPUs (AMD EPYC, Intel Xeon).", "r²SCAN relaxation of the stack in the DFT code, 10 runs (381 atoms): 578 to 895 s each on 16 vCPUs (Intel Xeon)."]}